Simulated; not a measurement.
{"material": "amorphous SiO₂/largely crystalline HfO₂ with an oxide layer of 75% Al and 25% Te", "family": "dipole layers between amorphous silica and largely crystalline hafnia", "design": {"dopant": "Al", "codopant": "Te", "share": 25}, "added_cations_1e14_per_cm2": {"Al": 5.44, "Te": 1.81}, "method": "Learned potentials made this structure. NEP89 quenched the two films, and PET-MAD relaxed them, and then, with every mass set to 25 u, melted the middle of the stack at 5000 K, held it at 3200 K for 4.5 ps, cooled it to 1400 K in 9 ps and then to 100 K, and relaxed it. r²SCAN at 500 eV (PAW, Γ point, dipole correction) then relaxed it for up to 12 steps, towards 0.12 eV/Å. Atoms tagged 0 stayed where the potentials put them, and those tagged 2 moved as one body. The undoped stacks' and crystalline oxides' values were calculated beforehand in the DFT code, with the same PAW files. A threshold shift is the vacuum step of a blank, which is the same stack with a layer of HfO₂, less this stack's.", "check_against_measurements": "This method missed its check: for six elements, differences between mean shifts were 0.32 V off, where 0.25 was allowed and predicting no change gives 0.44. That supports a large change's direction, and not its size. The other quantities are unchecked. Measured with Al alone, in other stacks: +40 mV for each 10¹⁴/cm² (Suarez-Segovia et al., IEEE Electron Device Letters), and +0.12 V for 0.56 nm of its oxide (Zheng et al., IEEE Transactions on Electron Devices, 2022). No measured shift was compared for Te.", "limits": "There is no silicon channel, gate metal or fixed charge, and the layer was put at the interface by hand. The potentials have no explicit long-range electrostatics. PET-MAD's energies favour large dipoles more than r²SCAN's do, so it probably exaggerates differences between layers. The slab's free faces can set its gap. The melt's height is fixed by an assumed volume for each oxide, which the added thickness mostly repeats.", "note": "This is one small glass. Its step scatters from glass to glass by 0.6 to 1.2 V, depending on the layer, so only the mean of many is a prediction. A state's shares are as the DFT code divides it among the atoms, and another division would give other shares.", "zero_of_the_shifts": "The blank only adds HfO₂ to HfO₂, which should shift nothing, yet its vacuum step lies 0.26 ± 0.05 V from that of the stack with no layer, for an unknown cause. So the zero of these shifts is unsure by about that much, and those from the blank were mostly more negative than the measured ones. This layer's mean shift is negative from the blank and positive from the stack with no layer, so the calculation doesn't show which way it moves a threshold.", "threshold_shift_of_all_cells_V": {"mean": -0.056, "standard_error": 0.079, "cells": 127, "mean_from_the_stack_with_no_layer": 0.21}, "r2SCAN": {"vacuum_step_hafnia_less_silica_eV": -1.285, "slab_gap_eV": 3.925, "highest_filled_state_shares": {"O": 0.74, "Si": 0.02, "Hf": 0.02, "Te": 0.22, "Al": 0.0}, "lowest_empty_state_shares": {"O": 0.45, "Si": 0.04, "Hf": 0.08, "Te": 0.42, "Al": 0.02}, "threshold_shift_V": 0.115, "largest_force_left_eV_per_angstrom": 0.089, "dopants": {"Al": {"effective_coordination_number": 4.23, "oxygen_bond_angstrom": 1.78, "share_of_its_oxygens_on_Si": 0.41, "share_of_its_oxygens_on_Hf": 0.68}, "Te": {"effective_coordination_number": 3.18, "oxygen_bond_angstrom": 1.925, "share_of_its_oxygens_on_Si": 0.43, "share_of_its_oxygens_on_Hf": 0.43}}, "Si_O_Si_bridges": 41, "oxygens_on_one_Si": 14, "O_O_bonds": 0}, "structure_from_the_learned_potentials": {"cell_angstrom": [10.5, 10.5, 29.0], "elements": "O O O O O Si Si O O O O O O O Si O O Si O O O Si Si Si Si O O Si O O O Si O Si O O O O O O O Si O O O Si O Si O O Si Si O O Si O Si O O Si Si O O O Si O Si O O Si O Si Hf Hf Hf Hf Hf O O O O Hf O O Hf O Hf Hf Hf O O O O Hf O Hf O O O O O O O O O O O O O O O Hf Hf O Hf O Hf O O O Hf O Hf O O O O Hf O Hf O Hf Hf Hf O O O O O O O O O Hf O Te Al O O Al Te Al O O O O Al Al O O Al O O O O", "tags": "111011110011111000011110100010110000011011011000010000010010110001100001212121212122212122111222111222212211211212212212111122111111212212212211111111111111111111111", "positions_angstrom": [[3.498, 8.045, 13.424], [2.475, 8.359, 10.912], [2.126, 4.814, 10.193], [6.349, 4.383, 5.877], [6.987, 8.823, 9.538], [2.174, 8.438, 12.527], [3.223, 4.308, 11.265], [4.683, 4.578, 10.521], [3.03, 7.819, 6.229], [0.044, 4.913, 8.607], [10.065, 0.318, 10.167], [2.17, 2.361, 16.989], [8.094, 9.902, 11.613], [7.193, 4.544, 11.339], [4.781, 0.69, 14.002], [4.617, 9.996, 6.398], [5.6, 1.878, 5.883], [1.66, 4.864, 8.664], [2.139, 3.711, 7.631], [1.181, 7.187, 12.805], [7.885, 7.298, 11.66], [7.889, 3.202, 10.732], [2.537, 9.254, 9.557], [7.954, 4.515, 6.141], [5.989, 5.535, 10.738], [3.749, 8.804, 8.578], [10.024, 2.492, 7.563], [2.183, 3.877, 6.01], [7.003, 2.841, 9.465], [4.959, 3.397, 7.956], [9.987, 0.714, 12.891], [0.632, 3.535, 14.397], [3.728, 3.622, 5.581], [8.817, 10.15, 6.277], [9.662, 0.844, 5.546], [1.021, 2.878, 5.415], [1.15, 9.013, 8.576], [3.272, 5.105, 12.67], [6.364, 6.351, 9.388], [2.187, 6.271, 8.068], [0.103, 4.622, 13.263], [3.558, 1.339, 11.152], [5.723, 0.973, 8.356], [9.519, 8.347, 9.934], [2.784, 0.285, 10.156], [6.803, 7.678, 8.428], [1.872, 5.429, 5.602], [10.202, 9.527, 9.06], [5.679, 7.827, 7.259], [4.043, 0.687, 12.565], [5.149, 3.364, 6.329], [10.038, 2.383, 5.935], [9.385, 9.998, 7.778], [8.171, 4.303, 7.757], [5.798, 0.552, 6.774], [4.877, 1.896, 10.438], [9.48, 3.697, 8.505], [8.848, 3.365, 5.395], [1.542, 2.374, 13.782], [4.233, 8.568, 7.064], [8.106, 8.562, 10.723], [9.339, 3.392, 10.071], [7.244, 10.468, 6.394], [8.555, 5.945, 5.625], [9.135, 7.288, 6.344], [2.804, 2.74, 11.437], [5.545, 2.371, 9.073], [8.223, 7.359, 7.703], [0.26, 7.228, 6.522], [1.817, 6.752, 6.557], [8.934, 8.699, 5.542], [9.17, 0.613, 11.546], [0.874, 1.266, 23.169], [4.57, 4.906, 19.319], [3.468, 3.016, 22.084], [7.761, 9.814, 18.154], [8.717, 6.516, 22.061], [3.812, 2.945, 19.85], [2.352, 4.765, 21.788], [6.474, 4.306, 18.873], [7.597, 4.767, 21.776], [2.294, 0.113, 16.901], [4.839, 3.02, 23.557], [7.281, 10.011, 23.594], [6.133, 1.265, 23.18], [8.989, 10.264, 19.694], [3.469, 6.518, 22.081], [7.8, 3.006, 18.027], [8.715, 10.016, 22.06], [2.026, 3.014, 23.605], [7.097, 3.321, 16.179], [3.808, 8.732, 17.286], [3.728, 0.082, 15.191], [6.134, 4.766, 23.177], [10.084, 3.016, 23.536], [0.878, 4.764, 23.171], [1.525, 4.503, 15.358], [1.478, 0.708, 18.769], [6.411, 9.274, 16.488], [4.879, 1.272, 21.598], [4.879, 8.266, 21.597], [7.282, 6.516, 23.592], [2.024, 6.517, 23.598], [3.661, 9.974, 20.018], [7.598, 8.266, 21.773], [10.126, 1.27, 21.579], [6.84, 1.266, 18.455], [8.934, 4.768, 17.86], [10.126, 8.27, 21.581], [3.646, 4.691, 17.611], [3.902, 1.069, 18.028], [6.135, 8.264, 23.176], [7.597, 6.156, 18.522], [7.282, 3.017, 23.594], [0.878, 8.267, 23.168], [0.698, 6.18, 18.385], [3.467, 10.019, 22.08], [4.838, 10.019, 23.552], [5.698, 6.74, 18.721], [2.023, 10.017, 23.601], [4.774, 8.721, 15.518], [9.788, 2.838, 15.089], [5.115, 0.852, 19.507], [3.502, 6.53, 19.946], [10.085, 6.517, 23.535], [4.838, 6.518, 23.557], [8.009, 1.084, 14.931], [4.378, 8.248, 19.245], [0.024, 6.805, 15.358], [10.471, 7.541, 17.17], [8.943, 3.02, 19.88], [10.311, 4.782, 19.457], [8.715, 3.017, 22.061], [10.252, 1.368, 19.474], [2.35, 1.269, 21.786], [10.126, 4.765, 21.583], [8.866, 10.045, 16.46], [2.353, 8.27, 21.787], [4.876, 4.771, 21.598], [1.061, 3.182, 19.386], [10.082, 10.022, 23.534], [7.597, 1.266, 21.782], [9.446, 1.785, 17.62], [7.127, 6.934, 13.502], [1.181, 9.001, 17.27], [7.42, 2.849, 14.41], [7.532, 9.832, 15.142], [5.555, 6.439, 12.056], [5.314, 6.893, 14.632], [0.988, 0.723, 13.73], [10.067, 6.425, 13.559], [2.56, 3.947, 16.546], [8.091, 5.442, 14.206], [8.784, 6.229, 20.005], [8.142, 1.942, 11.701], [1.725, 9.859, 13.015], [9.647, 1.151, 15.937], [2.518, 2.236, 18.755], [5.872, 9.962, 14.131], [5.518, 2.109, 14.3], [4.207, 6.459, 13.208], [8.512, 7.821, 17.823], [0.763, 0.487, 15.507], [6.043, 9.486, 19.252], [8.047, 8.391, 14.351]]}, "structure_after_r2SCAN": {"cell_angstrom": [10.5, 10.5, 29.0], "elements": "O O O O O Si Si O O O O O O O Si O O Si O O O Si Si Si Si O O Si O O O Si O Si O O O O O O O Si O O O Si O Si O O Si Si O O Si O Si O O Si Si O O O Si O Si O O Si O Si Hf Hf Hf Hf Hf O O O O Hf O O Hf O Hf Hf Hf O O O O Hf O Hf O O O O O O O O O O O O O O O Hf Hf O Hf O Hf O O O Hf O Hf O O O O Hf O Hf O Hf Hf Hf O O O O O O O O O Hf O Te Al O O Al Te Al O O O O Al Al O O Al O O O O", "tags": "111011110011111000011110100010110000011011011000010000010010110001100001212121212122212122111222111222212211211212212212111122111111212212212211111111111111111111111", "positions_angstrom": [[3.464, 7.878, 13.39], [2.52, 8.258, 10.853], [2.12, 4.799, 10.192], [6.349, 4.383, 5.877], [6.995, 8.809, 9.546], [2.14, 8.218, 12.446], [3.212, 4.197, 11.212], [4.665, 4.47, 10.44], [3.03, 7.819, 6.229], [0.044, 4.913, 8.607], [10.038, 0.322, 10.125], [2.07, 2.04, 16.821], [8.136, 9.828, 11.639], [7.149, 4.518, 11.31], [4.677, 0.47, 13.889], [4.617, 9.996, 6.398], [5.6, 1.878, 5.883], [1.66, 4.864, 8.664], [2.139, 3.711, 7.631], [1.277, 6.866, 12.651], [7.849, 7.201, 11.568], [7.864, 3.177, 10.708], [2.522, 9.202, 9.537], [7.954, 4.515, 6.141], [5.94, 5.477, 10.647], [3.749, 8.804, 8.578], [10.024, 2.492, 7.563], [2.183, 3.877, 6.01], [6.974, 2.842, 9.445], [4.959, 3.397, 7.956], [10.022, 0.756, 12.794], [0.567, 3.284, 14.301], [3.728, 3.622, 5.581], [8.817, 10.15, 6.277], [9.662, 0.844, 5.546], [1.021, 2.878, 5.415], [1.15, 9.013, 8.576], [3.318, 4.888, 12.661], [6.326, 6.318, 9.324], [2.187, 6.271, 8.068], [0.121, 4.337, 13.105], [3.512, 1.255, 11.082], [5.723, 0.973, 8.356], [9.542, 8.33, 9.933], [2.718, 0.238, 10.091], [6.803, 7.678, 8.428], [1.872, 5.429, 5.602], [10.202, 9.527, 9.06], [5.679, 7.827, 7.259], [3.902, 0.516, 12.474], [5.149, 3.364, 6.329], [10.038, 2.383, 5.935], [9.385, 9.998, 7.778], [8.171, 4.303, 7.757], [5.798, 0.552, 6.774], [4.867, 1.822, 10.442], [9.48, 3.697, 8.505], [8.848, 3.365, 5.395], [1.598, 2.159, 13.793], [4.233, 8.568, 7.064], [8.121, 8.509, 10.717], [9.319, 3.376, 10.067], [7.244, 10.468, 6.394], [8.555, 5.945, 5.625], [9.135, 7.288, 6.344], [2.739, 2.646, 11.333], [5.513, 2.361, 9.08], [8.223, 7.359, 7.703], [0.26, 7.228, 6.522], [1.817, 6.752, 6.557], [8.934, 8.699, 5.542], [9.152, 0.585, 11.5], [0.749, 0.879, 22.96], [4.492, 4.539, 19.124], [3.344, 2.629, 21.876], [7.655, 9.444, 17.954], [8.592, 6.129, 21.852], [3.689, 2.587, 19.661], [2.227, 4.378, 21.58], [6.391, 3.946, 18.722], [7.472, 4.38, 21.568], [2.186, -0.23, 16.757], [4.714, 2.633, 23.349], [7.157, 9.623, 23.386], [6.009, 0.878, 22.972], [8.88, 9.898, 19.494], [3.345, 6.131, 21.873], [7.682, 2.639, 17.874], [8.59, 9.629, 21.851], [1.901, 2.627, 23.397], [6.982, 3.04, 16.034], [3.689, 8.422, 17.089], [3.627, -0.153, 15.052], [6.009, 4.379, 22.969], [9.959, 2.629, 23.327], [0.753, 4.376, 22.962], [1.357, 4.274, 15.325], [1.377, 0.362, 18.603], [6.303, 8.998, 16.3], [4.754, 0.885, 21.39], [4.754, 7.879, 21.389], [7.158, 6.129, 23.383], [1.9, 6.129, 23.389], [3.549, 9.588, 19.809], [7.473, 7.878, 21.565], [10.001, 0.882, 21.371], [6.726, 0.897, 18.272], [8.834, 4.394, 17.663], [10.002, 7.883, 21.372], [3.609, 4.335, 17.399], [3.791, 0.724, 17.85], [6.01, 7.876, 22.967], [7.503, 5.794, 18.284], [7.157, 2.63, 23.385], [0.753, 7.88, 22.96], [0.589, 5.831, 18.208], [3.342, 9.632, 21.872], [4.713, 9.632, 23.344], [5.6, 6.365, 18.513], [1.898, 9.63, 23.393], [4.663, 8.463, 15.342], [9.71, 2.568, 14.938], [5.001, 0.47, 19.309], [3.403, 6.149, 19.745], [9.96, 6.13, 23.327], [4.713, 6.131, 23.349], [7.92, 0.833, 14.727], [4.274, 7.868, 19.047], [0.014, 6.585, 15.104], [10.39, 7.181, 16.967], [8.823, 2.646, 19.694], [10.198, 4.422, 19.25], [8.59, 2.63, 21.852], [10.136, 1.002, 19.279], [2.226, 0.881, 21.577], [10.001, 4.377, 21.374], [8.732, 9.785, 16.273], [2.228, 7.883, 21.579], [4.752, 4.384, 21.389], [0.944, 2.824, 19.209], [9.957, 9.635, 23.326], [7.473, 0.878, 21.574], [9.348, 1.472, 17.439], [7.093, 6.692, 13.375], [1.051, 8.662, 17.121], [7.319, 2.59, 14.273], [7.412, 9.587, 14.965], [5.47, 6.381, 11.94], [5.294, 6.63, 14.536], [0.991, 0.528, 13.651], [10.084, 6.147, 13.325], [2.474, 3.615, 16.378], [8.164, 5.259, 14.07], [8.648, 5.858, 19.793], [8.08, 1.878, 11.638], [1.551, 9.583, 12.935], [9.549, 0.869, 15.755], [2.402, 1.893, 18.577], [5.77, 9.748, 13.968], [5.43, 1.885, 14.17], [4.179, 6.29, 13.146], [8.431, 7.467, 17.606], [0.665, 0.194, 15.38], [5.93, 9.108, 19.039], [7.974, 8.167, 14.181]]}, "run_times": ["melt and quench of 2 cells with the learned potential PET-MAD, 64 runs (165 atoms): 1,908 to 4,987 s each on 4 vCPUs (AMD EPYC, Intel Xeon).", "r²SCAN relaxation, 128 runs (165 atoms): 108 to 736 s each on 16 vCPUs (AMD EPYC, Intel Xeon).", "HSE06 single point, 4 runs (165 atoms): 373 to 729 s each on 16 vCPUs (AMD EPYC, Intel Xeon)."]}